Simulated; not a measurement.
{"formula": "ZnMn3O7", "space_group": "R-3", "property": "magnetic ordering temperature, exchange couplings and magnons", "method": {"name": "r²SCAN+U (U = 1.7 eV on Mn) fit to collinear orders' energies, with a classical Monte Carlo", "program": "The DFT code and UppASD 6.0.2", "known_error": "On oxides and fluorides with a U it was mostly too low, and came within a quarter of the measured ordering temperature for 7 of 9 in our first test but only 1 of 11 in a second, where it gave 0.1 to 2 times the measured one, and it was far too high for a ferromagnetic iodide."}, "notes": ["The couplings are from the energies of collinear orders, with the relaxed crystal held. 23 runs were made, in cells of up to 44 atoms. The k-meshes have 24 to 50 points.", "The Curie–Weiss temperature is much rougher than an ordering temperature, and can have the wrong sign where couplings compete.", "A coupling's neighbours are the number of such pairs that an atom of its first site has, on average.", "With the same couplings, quantum spins S would have mean-field and Curie–Weiss temperatures (S + 1)/S times as large as these classical ones.", "With a U the couplings and magnons may still be too strong. Classical spins order too low, which can hide that in the temperature.", "The remaining notes are on the crystal's structure and ground state.", "In our tests on oxides, the gap in r²SCAN with a U missed measured ones by 0.5 eV on average, and was about as often too wide as too narrow.", "r²SCAN+U can choose the wrong magnetic order, or give one to a crystal that really has none."], "values": {"curie_temperature_K": 45, "mean_field_temperature_K": 108, "curie_weiss_temperature_K": 108, "model_keeps_the_order": true, "magnon_bandwidth_meV": 31, "spin_wave_stiffness_meV_Å2": 10, "exchange_stiffness_pJ_per_m": 0.32, "mean_spins_with_what_they_induce_μB": {"Mn": 3.0}, "chief_couplings": [{"pair": "Mn–Mn", "distance_Å": 2.82, "neighbours": 2, "J_meV": 7.66}, {"pair": "Mn–Mn", "distance_Å": 2.87, "neighbours": 1, "J_meV": 6.99}, {"pair": "Mn–Mn", "distance_Å": 2.93, "neighbours": 2, "J_meV": 4.45}, {"pair": "Mn–Mn", "distance_Å": 4.88, "neighbours": 2, "J_meV": -0.39}, {"pair": "Mn–Mn", "distance_Å": 4.98, "neighbours": 1, "J_meV": 0.98}, {"pair": "Mn–Mn", "distance_Å": 4.98, "neighbours": 2, "J_meV": 0.7}, {"pair": "Mn–Mn", "distance_Å": 5.01, "neighbours": 2, "J_meV": 0.23}, {"pair": "Mn–Mn", "distance_Å": 5.64, "neighbours": 1, "J_meV": -1.26}, {"pair": "Mn–Mn", "distance_Å": 5.69, "neighbours": 2, "J_meV": -1.56}, {"pair": "Mn–Mn", "distance_Å": 5.75, "neighbours": 2, "J_meV": -0.63}, {"pair": "Mn–Mn", "distance_Å": 5.81, "neighbours": 2, "J_meV": -0.14}, {"pair": "Mn–Mn", "distance_Å": 6.37, "neighbours": 1, "J_meV": 0.44}]}, "structure": {"cell": {"a": 7.561, "c": 14.25}, "sites": [["Zn", "6c", 0, 0, 0.1269], ["Mn", "18f", 0.0496, 0.2446, 0.6653], ["O", "6c", 0, 0, 0.2641], ["O", "18f", 0.0446, 0.2379, 0.4002], ["O", "18f", 0.0533, 0.2585, 0.9276]], "relaxed_in": "r²SCAN+U (U = 1.7 eV on Mn)", "starting_structure": "a calculated one from the Materials Project"}, "ground_state": {"method": "r²SCAN+U", "program": "dft", "energy_above_hull_meV_per_atom": 20, "magnetic_order": "ferromagnetic"}, "notes_on_the_results": {"notes": ["They are fitted to E = −Σ J e·e over pairs of unit vectors, so a positive J favours parallel spins. There are 16 couplings, out to 6.4 Å, which take in those of longer bonds. Of the couplings, 4 are too small to tell from none, and taken as none. The fit misses the energies by 0.14 meV per spin, where those energies span 23 meV per spin.", "All of one atom's couplings add up to: Mn +27.8 meV.", "In the model this order is stable against every small turn, so no spiral, canting or other order lies lower.", "The magnons are from linear spin-wave theory without anisotropy. Their stiffness is the geometric mean of three principal values that run from 4.6 to 15 meV Å²."]}, "run_times": {"this_property": ["r²SCAN+U single point, 2 runs (22 atoms, 50 k-points, spin-polarised): 32 to 49 s each on 4 vCPUs (AMD EPYC).", "r²SCAN+U single point, 21 runs (spin-polarised): from 20 s (44 atoms, 25 k-points) to 77 s (44 atoms, 24 k-points) on 16 vCPUs (AMD EPYC), summing to 14 min.", "UppASD, classical Heisenberg Monte Carlo temperature scan with the model's ground state and spin waves (6 spins and 60 couplings per cell, supercells of some thousands of spins): 53 s on 16 vCPUs (AMD EPYC).", "Together these used 4.0 vCPU-hours."]}}